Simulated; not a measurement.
{"formula": "Na2Cu4S3", "space_group": "C2/m", "property": "point defect", "of": {"defect": "Er on Na's site", "site": ["Na", "4i", 0.1688, 0, 0.3423]}, "method": {"name": "DD-RSH-CAM supercell at one k-point, with the atoms held where r²SCAN left them after a search in PBEsol, and corrected for its size, with the 4f electrons of Er held in the core, as many as Er³⁺ has", "program": "VASP 6.6.1, with our DFT code for the band gap and the permittivities, and pydefect 0.10.1 for the correction", "known_error": "This sort of defect wasn't checked systematically, but donors' levels deeper than 0.1 eV were 0.4 eV from measured ones on average, and anion vacancies' 0.2 eV; any level at which the 4f shell of Er gains or loses an electron is missing, and so is any charge that needs one."}, "notes": ["Only the nearest neighbours are listed, so longer bonds may be left out.", "The remaining notes are on the crystal's structure and ground state.", "r²SCAN puts Cu's and Ag's filled d levels too high, so such a compound's gap is typically 0.6 to 1.1 eV too narrow, and can close."], "caution": "Some of these results are doubtful; see the notes after them.", "structure": {"cell": {"a": 15.959, "b": 3.798, "c": 10.198, "beta": 107.92}, "sites": [["Na", "4i", 0.1688, 0, 0.3423], ["Na", "4i", 0.3122, 0, 0.1573], ["Cu", "4i", 0.0896, 0, 0.0079], ["Cu", "4i", 0.0863, 0, 0.5869], ["Cu", "4i", 0.475, 0, 0.8676], ["Cu", "4i", 0.4843, 0, 0.6178], ["S", "4i", 0.0282, 0, 0.7722], ["S", "4i", 0.3355, 0, 0.8859], ["S", "4i", 0.3509, 0, 0.4554]], "relaxed_in": "r²SCAN", "starting_structure": "a measured one from the Crystallography Open Database"}, "values": {"host_band_gap_eV": 1.17}, "ground_state": {"method": "r²SCAN", "program": "our DFT code", "energy_above_hull_meV_per_atom": 19, "magnetic_order": "none"}, "notes_on_the_results": {"notes": ["Those differ slightly, which adds to the error of any difference between the runs, and can by itself fail a check.", "Charges from +2 to 0 were calculated, in a supercell of 54 atoms whose images lie 9.8 Å apart. There, at one mean-value k-point, away from Γ, VASP relaxed eleven defect structures with PBEsol, and then, with r²SCAN, the best at each charge that the defect held. A relaxation stops, often at its first step in the second functional, once it is predicted to gain under 4 meV more in the first or 8 meV in the second, and that gain is counted. One that runs out of steps may have up to 50 meV left. The size correction (after Kumagai and Oba) uses a static permittivity of 10.3 to 16.0 by axis, from our DFT code's perturbation theory with r²SCAN. That functional gives this crystal a direct gap of only 0.13 eV, so the permittivity is a rough one, from a coarse k-mesh that avoids the points of high symmetry. Of two sites it is on the one that is lowest at a charge of +2, by 0.65 eV in PBEsol. Its other charges were started only there, and on another site its levels may differ.", "VASP then ran DD-RSH-CAM on two of the defect's structures and on the perfect cell, with the atoms held. Those are the states that were stable in r²SCAN or might become so, and the hybrid hasn't tested any other charge. The valence-band top is the perfect cell's highest level, moved by r²SCAN's step from its k-point to the true top, and the gap of 1.2 eV is DD-RSH-CAM's by our DFT code. DD-RSH-CAM's share of exact exchange falls from 100% at short range to 11% at long range, which is the inverse of the crystal's electronic permittivity, and is half way between at 0.4 Å. In our tests DD-RSH-CAM gives Cu₂O its measured gap, but makes those of CuCl, CuBr and CuI 0.5 to 0.8 eV too wide.", "The study in r²SCAN has these doubts. At a charge of +2, but for the move of the valence-band top to HSE06's, holes are bound hardly more deeply than in the perfect crystal, if at all, and may lie on the host. So that charge isn't counted. Whether a charge more positive than 0 is stable isn't known, since that turns on an energy that this method can't give. The hybrid ran only on its structures, so a level beside a charge of +2 isn't settled here either.", "As the Fermi level rises through the gap, the defect's charge seems to go from +2 to 0. (+2/0) isn't settled: at a charge of +1, not every starting structure settled in the search for a distortion that traps its electron. Whatever that state's energy, the charges +2 and 0 cross 0.97 eV above the valence-band top and 0.20 eV below the conduction-band bottom. The charge of 0 may not be stable at all, since the state at a charge of +1 may lie lower. No negative state was found to be stable in the gap.", "Counting from the valence-band top, the study from r²SCAN's energies, in HSE06's gap of 0.8 eV, has (+2/0) unsettled at 0.48 eV. Not all of that study's levels are settled.", "At a charge of +2, it has 6 S at 2.71 to 2.86 Å, 6 Cu at 3.11 to 3.26 Å and 1 Na at 3.57 Å, where Na had 6 S at 2.78 to 3.00 Å, 6 Cu at 3.16 to 3.25 Å and 1 Na at 3.38 Å. At a charge of 0, it has 6 S at 2.66 to 2.84 Å, 6 Cu at 3.10 to 3.25 Å and 1 Na at 3.55 Å, where Na had 6 S at 2.78 to 3.00 Å, 6 Cu at 3.16 to 3.25 Å and 1 Na at 3.38 Å.", "The 4f electrons of Er are held in the core, so any band edge, level or trapping that they would bring is left out. No run was made at a negative charge, since the search stops where PBEsol shows no level of the defect's own for more electrons, so such a state isn't ruled out. Not every starting structure settled in the search for a distortion that traps an electron at a charge of +2, so a lower state at a charge of +1 may have been missed."]}, "run_times": {"this_property": ["Our DFT code, r²SCAN DFPT permittivity and Born charges with their ground state (18 atoms, 120 k-points, further k-points of its own for the field's response): 3.0 min on 16 vCPUs (AMD EPYC).", "Our DFT code, RPA@r²SCAN dielectric matrix at one q-point with its ground state (18 atoms, 3 k-points, 1,227 empty bands, 150 eV screening cutoff): 23 s on 16 vCPUs (AMD EPYC).", "Our DFT code, DD-RSH-CAM single point (18 atoms, 60 k-points): 3.9 min on 16 vCPUs (AMD EPYC).", "Our DFT code, r²SCAN single point (18 atoms, 36 k-points): 15 s on 4 vCPUs (AMD EPYC).", "Our DFT code, HSE06 single point, 2 runs (18 atoms, 60 k-points): 3.0 to 3.8 min each on 16 vCPUs (AMD EPYC).", "Our DFT code, HSE06 single point with band energies (18 atoms, 60 k-points, bands at 5 k-points): 6.9 min on 16 vCPUs (AMD EPYC).", "Our DFT code, r²SCAN single point with band energies (18 atoms, 60 k-points, bands at 4 k-points): 18 s on 4 vCPUs (AMD EPYC).", "Our DFT code, r²SCAN DFPT permittivity and Born charges with their ground state (18 atoms, 36 k-points): 5.8 min on 16 vCPUs (AMD EPYC).", "Our DFT code, r²SCAN DFPT Γ-point phonons with their ground state (18 atoms, 36 k-points): 30 min on 16 vCPUs (AMD EPYC).", "pydefect, finite-size charge corrections, 8 runs: 2 to 3 s each on 4 vCPUs (AMD EPYC), summing to 17 s.", "Its runs, timed or not, include those on the perfect crystal, and the semilocal search for the defect's structures."]}}